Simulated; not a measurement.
{"formula": "TiCl3", "space_group": "C2/c", "property": "refractive index and optical absorption", "method": {"name": "r²SCAN+U+rVV10 by independent particles, moved to HSE06's gap, without excitons, local fields, phonons or spin–orbit coupling", "program": "dft", "known_error": "We have no test on magnets, and in our tests on 54 other crystals with direct gaps over 1.2 eV, it missed the refractive index measured below the gap by 3% on average."}, "notes": ["In a magnet one shift for all transitions is crude, and those within an ion's own shell, which colour many such crystals, are missing. Local fields would lower the index and the absorption most for light polarised perpendicular to its layers. In our tests on four layered semiconductors, that index less the one within the layers was 0.2 to 0.6 too high, so a large birefringence may be half the real one, and a small one many times too small or of the wrong sign.", "The onsets share the error of HSE06's gap. In our tests on 44 magnetic insulators of 3d metals, HSE06 missed the measured gap, mostly an edge of absorption, by 0.7 eV on average, and was usually too wide.", "The remaining notes are on the crystal's structure and ground state.", "In our tests on five chlorides and bromides, the gap in r²SCAN with a U was up to 1.5 eV too narrow.", "r²SCAN+U+rVV10 can choose the wrong magnetic order, or give one to a crystal that really has none.", "A U can give moments to a compound with one d electron that really has none, as it does the metal SrVO₃, and VO₂, whose ions really pair.", "With a U, an order of the d orbitals can distort a crystal far more than it really does."], "caution": "The crystal's structure or ground state is in some doubt; see the notes after the results.", "structure": {"cell": {"a": 6.107, "b": 10.847, "c": 11.642, "beta": 90.56}, "sites": [["Ti", "4e", 0, 0.0062, 0.25], ["Ti", "4e", 0, 0.328, 0.25], ["Cl", "8f", 0.149, 0.1673, 0.1291], ["Cl", "8f", 0.181, 0.1564, 0.6315], ["Cl", "8f", 0.1806, 0.4907, 0.1317]], "relaxed_in": "r²SCAN+U+rVV10 (U = 1.4 eV on Ti)", "starting_structure": "a measured one from the Crystallography Open Database"}, "values": {"refractive_index_at_long_wavelengths": 1.93, "electronic_permittivity": 3.74, "refractive_index_at_589_nm": 2.0, "refractive_index_at_589_nm_by_polarisation": {"at 24° from c": 1.92, "along b": 1.98, "at 25° from a": 2.11}, "birefringence_at_long_wavelengths": 0.138, "birefringence_at_589_nm": 0.186, "abbe_number": null, "onset_of_direct_absorption_at_1_per_μm_eV": 2.67, "onset_above_band_gap_eV": 0.08, "onset_of_direct_absorption_at_10_per_μm_eV": 4.56, "direct_absorption_at_589_nm_per_μm": 0, "efficiency_of_an_ideal_solar_cell_0.5_μm_thick_by_direct_absorption_percent": 7.3}, "measured": ["Measured on TiCl3 (P63/mcm): refractive index 1.85 (at 700 nm, optical interference during film growth)."], "ground_state": {"method": "r²SCAN+U+rVV10", "program": "dft", "energy_above_hull_meV_per_atom": 0, "magnetic_order": "antiferromagnetic", "kind_of_order_is_decided_in_this_method": false}, "notes_on_the_results": {"notes": ["Every transition is moved up by 0.92 eV, which makes the least direct gap 2.66 eV, as in HSE06. The band gap in HSE06 is 2.58 eV, and without phonons nothing is absorbed between the two.", "The transition across r²SCAN+U+rVV10's least direct gap is forbidden or nearly so: its Kane energy 2|p|²/m is under 0.01 eV. The first transition at that point whose mean Kane energy is 1 eV or more lies 2.81 eV higher.", "The polarisations' onsets lie close together: their spread, from where one reaches 1 per μm to where all do, is 0.08 eV.", "Up to 10 eV, the mean ε₂, smoothed by 0.1 eV, has peaks of 0.40 at 3.0 eV, 3.3 at 5.8 eV and 5.2 at 6.7 eV.", "The mean index rises by 0.0859 from 656 to 486 nm, for an Abbe number of 11.7, which doesn't count, since the crystal absorbs at or near those wavelengths.", "Sunlight (AM1.5G) offers 5.2 mA/cm² above the band gap of 2.58 eV, of which a film 500 nm thick on a mirror, with no reflection at its front, absorbs 3.5 by direct transitions. With only the radiative loss of a perfect absorber with that gap, a film's efficiency would be 7.3%.", "The remaining notes are on the crystal's structure and ground state.", "The crystal's relaxation began in space group P-31c with 16 atoms in the primitive cell, and didn't keep that symmetry.", "The magnetic order is undecided, since the lowest states are too close to rank with confidence."]}, "run_times": {"this_property": ["HSE06 single point with band energies (32 atoms, 12 k-points, bands at 7 k-points, spin-polarised): 68 s on 32 vCPUs (Intel Xeon).", "r²SCAN+U+rVV10 single point with independent-particle optics (32 atoms, 48 k-points, 12-point k-mesh for the optics, 313 bands, k·p interpolation between the k-points, spin-polarised): 79 s on 16 vCPUs (AMD EPYC).", "r²SCAN+U+rVV10 single point with independent-particle optics (32 atoms, 48 k-points, 1 k-point for the optics, 95 empty bands, spin-polarised): 96 s on 16 vCPUs (Intel Xeon).", "Together these used 83 vCPU-minutes."]}}